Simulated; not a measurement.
{"property": "how strain changes a hop's barrier", "host": "zinc-blende AlAs", "formula": "AlAs", "defect": "Fe on a site of Al paired with a vacancy of Al", "symbol": "Fe_Al–v_Al", "method": "Plane-wave PAW DFT, in a supercell of 256 sites with one k-point away from Γ, Gaussian smearing of 0.01 eV and no symmetry, at 0 K and without vibrations, dispersion or spin–orbit coupling. The starts are the lowest form and the highest saddle of the lowest path for long-range travel that a search with elastic bands had found in r²SCAN, without strain and with an older build. That path keeps the vacancy within 5.6 Å of the guest. r²SCAN relaxed the atoms to 0.005 eV/Å without strain, and to 0.01 at each strain of the series. The saddle, to twice those forces, came from a minimum-mode search that tested its curvature and order once but not its ends, and was mostly followed by relaxations across that mode and our own Newton steps along it. HSE06 and PBEsol each moved the atoms again, without strain. Each method has its own lattice and elastic constants, and its cutoff's middle is 570 eV in r²SCAN, 390 eV in HSE06 and 390 eV in PBEsol. Each relaxed cell was searched for lower electronic states, with an open shell's net spin held. A strained one starts from the unstrained structure and magnetic order, so another form may come lower under strain. Dipoles come from the stress less the perfect supercell's, averaged over the defect's own symmetry. Charged formation energies have Kumagai and Oba's correction, with r²SCAN's static permittivity and its slope in the strain. Their dipoles take the band edge's own slope, in place of the program's estimated offset. A barrier is a plain difference of energies.", "known_error": "This kind missed its check against measurements. The main methods missed five measured migration volumes, all small, by 93% of their mean size on average. Only one was in a host with a gap, germanium, where r²SCAN has the right sign but over twice the size. No saddle's anisotropy was checked. A migration volume can depend on the supercell's size, mostly in oxides and Ge. In r²SCAN a larger supercell changed 13 of 77 migration volumes by over 10% and 0.5 Å³, with a median of 19% among those. Ten of them were among the 32 in oxides, and two among the five in Ge.", "definitions": "Strain and stress are positive in tension. The conventional cell's a lies along x and its b in the plane of x and y, and tensors are listed as xx, yy, zz, yz, xz and xy. The elastic dipole is minus the formation energy's slope in the strain, with the atoms' chemical potentials fixed. The relaxation volume is that energy's slope in the pressure, where 1 Å³ is 6.24 meV/GPa. It's the crystal's change of volume at a fixed number of sites. An atom's listed neighbours are only its nearest, and may leave out bonds that are over about a tenth longer. So these volumes and the series leave out the new site that a vacancy's atom may take elsewhere, which its formation volume and enthalpy would include. A charged defect's values depend on where its electrons go, and have the Fermi level tied to the valence band's top unless they name the conduction band. Where a strain splits either edge, dipoles and slopes take its mean. The barrier is the saddle's energy over the lowest form's, which needn't lie beside it, and leaves out the defect's formation. The migration dipole is the saddle's less the mean over the lowest form's orientations, and a positive migration volume means that pressure raises the barrier. Under biaxial strain the crystal is a film on the named plane with a free face, and under uniaxial stress a bar along the named direction with free sides, both by linear elasticity. Slopes are for the printed orientation under each equivalent plane or direction. The series takes at each sign the one that lowers the energy most, as if the defect could turn, and does so for the form and the saddle separately, so it gives the easiest copy of this hop, which needn't be enough for long-range travel. The barrier's slopes hold only while a strain splits the lowest form's orientations by less than kT.", "notes": ["This charge needn't be the stable one at a given Fermi level.", "The series changes the barrier by more than the margin at which the search met another saddle on this path. No such rival was strained, so at the larger strains this needn't be the barrier to travel.", "At some strains the program doubted the state or energy of the saddle (changed_orbitals)."], "host_crystal": {"space_group": "F-43m", "a_b_c_Å": {"r²SCAN": [5.679, 5.679, 5.679], "HSE06": [5.683, 5.683, 5.683], "PBEsol": [5.674, 5.674, 5.674]}, "volume_per_atom_Å3": {"r²SCAN": 22.89, "HSE06": 22.94, "PBEsol": 22.84}, "bulk_modulus_GPa": {"r²SCAN": 76, "HSE06": 76, "PBEsol": 72}, "elastic_constants_in_r²SCAN_GPa": {"C11": 116, "C12": 55, "C44": 58}, "band_gap_eV": {"r²SCAN": 1.81, "HSE06": 2.09, "PBEsol": 1.34}, "gap_under_pressure_meV_per_GPa": {"r²SCAN": -19.6, "HSE06": -21.4, "PBEsol": -23.3}}, "lowest_form": {"charge": -3, "net_spin_μB": 5, "structure_in_r²SCAN": {"point_group_within_0.04_Å": "m", "in_words": "One Fe has 4 As at 2.36 to 2.48 Å, and lies on a site of Al, which in the perfect crystal has 4 neighbours at a mean 2.46 Å. A site of Al, which in the perfect crystal has 4 neighbours at a mean 2.46 Å, is empty, with 3 As at 2.23 to 2.24 Å and 1 As at 2.41 Å from its middle. The largest moments, in μB, are 3.63 on Fe, 0.35 on As, 0.12 on As and 0.12 on As.", "nearest_atoms_Å": ["Fe 1.40 -1.40 0.01", "As -2.68 2.68 1.30", "As -2.69 0.10 -1.30", "As -0.10 2.69 -1.30", "As 0.02 -0.02 1.33", "As 2.83 0.00 -1.43", "As 0.00 -2.83 -1.43", "As 2.84 -2.84 1.41"]}, "Bader_charges_and_volumes_in_r²SCAN": "Fe +0.84 e and 15.0 Å³; the perfect host's Al +2.11 e and 7.2 Å³; the perfect host's As -2.11 e and 38.6 Å³", "elastic_dipole_eV": {"r²SCAN": [-4.0, -4.0, -3.9, 0.1, -0.1, 1.1], "HSE06": [-3.2, -3.2, -2.8, 0.7, -0.7, 1.9], "PBEsol": [-7.6, -7.6, -7.7, 0.1, -0.1, 0.8]}, "relaxation_volume_Å3": {"r²SCAN": -8.3, "HSE06": -6.5, "PBEsol": -17.0}, "relaxation_volume_with_the_Fermi_level_at_the_conduction_band_Å3": {"r²SCAN": 1.1, "HSE06": 3.8, "PBEsol": -5.8}}, "saddle": {"charge": -3, "net_spin_μB": 5, "structure_in_r²SCAN": {"point_group_within_0.04_Å": "m", "in_words": "One Fe has 4 As at 2.40 to 2.47 Å, and lies on a site of Al, which in the perfect crystal has 4 neighbours at a mean 2.46 Å. One Al lies between the sites, with 1 As at 2.34 Å and 4 As at 2.72 to 2.76 Å. A site of Al, which in the perfect crystal has 4 neighbours at a mean 2.46 Å, is empty, with 1 As at 2.21 Å and 3 As at 2.37 to 2.54 Å from its middle. A second has the same distances. The largest moments, in μB, are 3.52 on Fe, 0.28 on As, 0.28 on As and 0.14 on As.", "nearest_atoms_Å": ["Al -0.35 0.14 -0.35", "Fe 1.05 -1.98 1.05", "As -3.04 2.19 2.35", "As 2.35 2.19 -3.04", "As -0.34 2.48 -0.34", "As -0.39 -0.51 -2.99", "As -2.99 -0.51 -0.39", "As 2.34 -0.48 -0.31", "As -0.31 -0.48 2.34", "As 2.48 -3.36 2.48", "As -0.40 -3.35 -0.40"]}, "Bader_charges_and_volumes_in_r²SCAN": "Fe +0.73 e and 14.7 Å³; Al +1.99 e and 7.9 Å³", "elastic_dipole_eV": {"r²SCAN": [-8.6, -2.6, -8.6, 1.9, 1.4, 1.9], "HSE06": [-9.0, -2.4, -9.0, 1.6, 2.1, 1.6], "PBEsol": [-12.7, -7.7, -12.7, 2.4, 4.0, 2.4]}, "relaxation_volume_Å3": {"r²SCAN": -14.0, "HSE06": -14.4, "PBEsol": -24.6}, "relaxation_volume_with_the_Fermi_level_at_the_conduction_band_Å3": {"r²SCAN": -4.6, "HSE06": -4.1, "PBEsol": -13.4}}, "hop": {"largest_moves_between_its_ends": "Al by (-2.7, 0.0, 2.7) Å", "barrier_eV": {"r²SCAN": 1.63, "HSE06": 1.74, "PBEsol": 1.22}, "migration_dipole_eV": {"r²SCAN": [-4.7, 1.4, -4.7, 1.9, 1.4, 1.9], "HSE06": [-5.9, 0.7, -5.9, 1.6, 2.1, 1.6], "PBEsol": [-5.1, 0.0, -5.1, 2.4, 4.0, 2.4]}, "migration_volume_Å3": {"r²SCAN": -5.6, "HSE06": -7.9, "PBEsol": -7.5}, "slopes_of_the_barrier": {"meV_per_%_of_biaxial_strain": {"(0 0 1), (1 0 0)": {"r²SCAN": -11, "HSE06": -4, "PBEsol": 0}, "(0 1 0)": {"r²SCAN": 106, "HSE06": 124, "PBEsol": 101}}, "meV_per_%_of_strain_under_uniaxial_stress": {"[1 1 0], [0 1 1]": {"r²SCAN": -25, "HSE06": -19, "PBEsol": -24}, "[1 -1 0], [0 1 -1]": {"r²SCAN": 14, "HSE06": 15, "PBEsol": 24}, "[1 0 -1]": {"r²SCAN": 67, "HSE06": 82, "PBEsol": 90}, "[1 0 1]": {"r²SCAN": 38, "HSE06": 39, "PBEsol": 9}}}, "classical_rates_with_an_assumed_prefactor_of_1e13_per_s": {"at_400_°C": {"log10_of_hops_per_s": {"r²SCAN": 0.8, "HSE06": 0.0, "PBEsol": 3.8}, "factor_at_1_GPa_of_pressure": {"r²SCAN": 1.8, "HSE06": 2.3, "PBEsol": 2.3}, "range_of_the_methods_in_decades": 3.9}}}, "agreement_of_the_methods": "Each of the defect's volumes and slopes has 3 methods. Of the 11 that aren't close to zero, they differ on the sign of 1 (the volume of the lowest form at the conduction band), and their range is a median 43% of the largest size.", "series_in_r²SCAN": {"hydrostatic_pressure": {"volume_change_%": [-1.5, 0.0, 1.5], "pressure_GPa": [1.17, 0.0, -1.1], "lowest_form": {"mean_distance_from_Fe_to_its_4_nearest_As_Å": [2.428, 2.439, 2.45], "mean_distance_from_an_empty_site_of_Al_to_its_neighbours_Å": [2.241, 2.281, 2.322]}, "saddle": {"mean_distance_from_Fe_to_its_4_nearest_As_Å": [2.42, 2.43, 2.439], "mean_distance_from_an_empty_site_of_Al_to_its_neighbours_less_any_that_has_left_its_site_Å": [2.352, 2.381, 2.409]}, "barrier_eV": [1.589, 1.631, 1.67]}, "biaxial_strain_on_(0 0 1)_unless_another_is_named": {"strain_%": [-2.0, -1.0, 0.0, 1.0, 2.0], "stress_GPa": [-2.55, -1.23, 0.0, 1.15, 2.24], "volume_change_per_unit_strain": 1.05, "lowest_form": {"plane": ["(0 0 1)", "(0 0 1)", null, "(0 1 0)", "(0 1 0)"], "mean_distance_from_Fe_to_its_4_nearest_As_Å": [2.426, 2.432, 2.439, 2.447, 2.456], "mean_distance_from_an_empty_site_of_Al_to_its_neighbours_Å": [2.227, 2.253, 2.281, 2.31, 2.341]}, "saddle": {"plane": ["(0 1 0)", "(0 1 0)", null, "(0 0 1)", "(0 0 1)"], "mean_distance_from_Fe_to_its_4_nearest_As_Å": [2.417, 2.424, 2.43, 2.436, 2.444], "mean_distance_from_an_empty_site_of_Al_to_its_neighbours_less_any_that_has_left_its_site_Å": [2.344, 2.362, 2.381, 2.401, 2.433]}, "barrier_eV": [1.415, 1.524, 1.631, 1.612, 1.574]}, "uniaxial_stress_along_[1 1 0]_unless_another_is_named": {"strain_%": [-1.0, 0.0, 1.0], "stress_GPa": [-1.2, 0.0, 1.15], "volume_change_per_unit_strain": 0.52, "lowest_form": {"direction": ["[1 -1 0]", null, "[1 1 0]"], "mean_distance_from_Fe_to_its_4_nearest_As_Å": [2.438, 2.439, 2.443], "mean_distance_from_an_empty_site_of_Al_to_its_neighbours_Å": [2.267, 2.281, 2.295]}, "saddle": {"direction": ["[1 0 -1]", null, "[1 1 0]"], "mean_distance_from_Fe_to_its_4_nearest_As_Å": [2.429, 2.43, 2.433], "mean_distance_from_an_empty_site_of_Al_to_its_neighbours_less_any_that_has_left_its_site_Å": [2.369, 2.381, 2.391]}, "barrier_eV": [1.574, 1.631, 1.614]}}, "run_times": ["r²SCAN relaxation and search for lower states of the perfect supercell, in the DFT code (256 atoms): 209 s on 32 vCPUs (AMD EPYC).", "r²SCAN relaxation and search for lower states, in the DFT code (255 atoms): 901 s on 32 vCPUs (AMD EPYC 9755).", "r²SCAN relaxations and searches for lower states under strain of the perfect supercell, in the DFT code, 6 runs (256 atoms): 354 to 927 s each on 32 vCPUs (AMD EPYC).", "r²SCAN relaxations and searches for lower states under strain, in the DFT code (255 atoms): 7,014 s on 32 vCPUs (AMD EPYC 9755).", "r²SCAN saddle search and search for lower states, in the DFT code (255 atoms): 3,954 s on 32 vCPUs (Intel Xeon 6975P-C).", "r²SCAN saddle searches and searches for lower states under strain, in the DFT code (255 atoms): 9,572 s on 32 vCPUs (Intel Xeon 6975P-C).", "HSE06 relaxation and search for lower states of the perfect supercell, in the DFT code (256 atoms): 62 s on one H200.", "HSE06 relaxation and search for lower states, in the DFT code (255 atoms): 150 s on one H100.", "HSE06 saddle search and search for lower states, in the DFT code (255 atoms): 170 s on one H100.", "PBEsol relaxation and search for lower states of the perfect supercell, in the DFT code (256 atoms): 256 s on 16 vCPUs (AMD EPYC).", "PBEsol relaxation and search for lower states, in the DFT code (255 atoms): 585 s on 16 vCPUs (Intel Xeon 6975P-C).", "PBEsol saddle search and search for lower states, in the DFT code (255 atoms): 8,355 s on 16 vCPUs (Intel Xeon 6975P-C)."]}